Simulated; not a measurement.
{"formula": "PdGaSi", "space_group": "F-43m", "property": "optical response and colour of a metal", "method": {"name": "r²SCAN", "program": "dft", "known_error": "In our tests on 21 metals, its reflectance near 633 nm missed the measured one by 4 percentage points in the median, but by 19 to 28 in copper, TiN and AuAl₂, and in an earlier test by 38 in VN."}, "notes": ["The spectrum is that of independent particles, without local fields or spin–orbit coupling. The free electrons' damping isn't calculated, but taken as 0.1 eV. The transitions between bands are smeared by 0.1 eV, and their lifetimes, which would smooth peaks and dips, are left out.", "A reflectance is a flat surface's at normal incidence, and the colour is that of its mirror reflection in daylight. They and ε are means over polarisations. The film is free-standing and has that mean ε, and the sunlight is AM1.5G. The sphere is far smaller than the wavelength, and a value for a range is a mean over photon energy. The dip is the lowest clear local minimum from 390 to 750 nm, and its place is only rough.", "The lowest plasmon is taken as the first energy at which ε₁ rises through zero with an ε₂ under 2, or under 5 if that zero is sharp. The strongest peak of energy loss can lie far higher. Over 8 eV ε₁ often grazes zero, so the plasmon can be many eV wide, and another zero could have counted. Its energy hasn't been tested against measurement."], "values": {"unscreened_plasma_energy_of_free_electrons_eV": 7.34, "lowest_plasmon_eV": 16.58, "interband_onset_eV": null, "reflectance_percent": {"450 nm": 56, "550 nm": 44, "633 nm": 52, "650 nm": 53}, "permittivity_at_633_nm": {"ε1": -3.1, "ε2": 13}, "dip_in_reflectance": {"wavelength_nm": 550, "reflectance_percent": 44}, "interband_ε2": {"0.5 eV": 24, "0.75 eV": 17, "1 eV": 14, "1.25 eV": 12, "1.5 eV": 11, "2 eV": 12, "3 eV": 17, "5 eV": 5.2}, "plasmonic_quality_−ε1/ε2_at_633_nm": 0.25, "colour_CIELAB": {"L*": 74, "a*": 6, "b*": -8, "C*": 10}, "sunlight_absorbed_by_an_opaque_piece_percent": 34, "daylight_through_a_10_nm_film_percent": 31, "absorption_of_a_small_sphere_in_water_um2_per_um3": {"400 to 700 nm": 16, "700 to 1350 nm": 6.0}, "mean_interband_ε2_from_800_to_2500_nm": 15}, "structure": {"cell": {"a": 5.834}, "sites": [["Pd", "4a", 0, 0, 0], ["Ga", "4c", 0.25, 0.25, 0.25], ["Si", "4d", 0.75, 0.75, 0.75]], "relaxed_in": "r²SCAN", "starting_structure": "a calculated one from the Open Quantum Materials Database"}, "ground_state": {"method": "r²SCAN", "program": "dft", "energy_above_hull_meV_per_atom": 122, "magnetic_order": "none"}, "notes_on_the_results": {"notes": ["The mean ε₁ first rises through zero at 2.13 eV, but with an ε₂ of 12 that is too damped to count as a plasmon. The lowest zero that is sharp, or has little loss, is the plasmon at 16.58 eV.", "Up to 8 eV, the mean ε₂ of the transitions between bands has local peaks of 19 at 2.6 eV and 7.9 at 7.6 eV. It is already over 1 at 0.3 eV, the lowest energy that is looked at, so no onset is given. A clear window, in which it stays under 1 just above the plasmon, is looked for only where the plasmon lies under 5 eV.", "Between 0.5 and 5 eV, a small sphere of it in water absorbs with its most prominent peak at 2.08 eV, where its cross-section for each volume is 18 μm² per μm³ and ε is −1.1 + 12i. By 5 eV that cross-section has risen further, to 86. The sphere's plasmon needs ε₁ near −3.5 and a small ε₂."]}, "run_times": {"this_property": ["r²SCAN single point with independent-particle optics (3 atoms, 11×11×11 k-mesh, 39 bands, k·p interpolation between the k-points): 32 s on 4 vCPUs (Intel Xeon)."]}}